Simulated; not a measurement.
{"formula": "Li2NbOF5", "space_group": "C2", "property": "relaxed structure and formation energy", "method": {"name": "r²SCAN", "program": "dft", "known_error": "On oxides and halides in our tests, it missed measured formation enthalpies by 0.07 eV per atom and volumes by 1% on average. Its competing phases and elements may have used any of our builds. Put on one zero, their energies agreed within 0.13 meV per atom in nine of ten, but about one magnetic run in fifty ended in another state."}, "notes": ["The hull is built from a list of measured and predicted phases of these elements, in the same method. Most of those were relaxed by a learned potential and then loosely by DFT, which in a few left the potential's cell as it was.", "In our tests the cohesive energies of 22 transition metals missed by 0.4 eV per atom on average, and a compound carries its elements' errors in proportion.", "A label such as F1 counts that element's sites, in the structure's order.", "The formation energy is relative to bcc Li, bcc Nb, O₂ molecules and F₂ molecules.", "In a wide-gap oxide of Ti, V, Nb, Ta, Mo or W, the gap in r²SCAN is typically 0 to 15% below the measured edge of absorption, by our tests."], "structure": {"cell": {"a": 9.212, "b": 6.647, "c": 5.657, "beta": 125.65}, "sites": [["Li", "4c", 0.1741, 0, 0.1986], ["Nb", "2a", 0, 0.5171, 0], ["O", "2a", 0, 0.7811, 0], ["F", "2a", 0, 0.1972, 0], ["F", "4c", 0.1578, 0.4823, 0.8802], ["F", "4c", 0.2045, 0.4803, 0.4015]], "relaxed_in": "r²SCAN", "before_relaxation": {"source": "a calculated one from the Alexandria database", "space_group": "P1", "cell": {"a": 5.468, "b": 5.723, "c": 5.834, "alpha": 61.11, "beta": 62.68, "gamma": 74.48}, "sites": [["Li", "1a", 0, 0, 0], ["Li", "1a", 0.3388, 0.3653, 0.552], ["Nb", "1a", 0.6834, 0.664, 0.7772], ["O", "1a", 0.934, 0.3894, 0.7843], ["F", "1a", 0.3803, 0.9967, 0.7693], ["F", "1a", 0.4059, 0.4843, 0.166], ["F", "1a", 0.4837, 0.5768, 0.6217], ["F", "1a", 0.8196, 0.8173, 0.933], ["F", "1a", 0.8903, 0.9199, 0.3866]]}}, "values": {"formation_energy_eV_per_atom": -3.229, "energy_above_hull_meV_per_atom": 23, "cohesive_energy_eV_per_atom": 5.1, "band_gap_eV": 5.26, "gap_is_direct": true, "least_direct_gap_eV": 5.26, "density_g_per_cm3": 2.57, "volume_Å3_per_atom": 15.64, "magnetic_order": "none", "dimensions_of_bonding": 3, "is_polar": true, "nearest_neighbours_Å": {"Nb–O": 1.76, "Li–F": 1.85}, "neighbours": {"Li": "3 F (2 at 1.85 and 1 at 1.86 Å) and 1 O at 1.96 Å [LiF₃O tetrahedron, angles 93 to 119°]", "Nb": "1 O at 1.76 Å and 5 F (4 at 1.94 and 1 at 2.13 Å) [NbOF₅ octahedron, uneven bonds, angles 83 to 97°]", "O": "1 Nb at 1.76 Å and 2 Li at 1.96 Å", "F1": "2 Li at 1.86 Å (90° apart) and 1 Nb at 2.13 Å", "F2": "1 Li at 1.85 Å and 1 Nb at 1.94 Å", "F3": "1 Li at 1.85 Å and 1 Nb at 1.94 Å"}, "shortest_distances_of_other_pairs_Å": {"Li–Li": 2.63, "Li–Nb": 3.47}, "lowest_mixture_of_other_formulas": [{"formula": "Li2Nb2O3F6", "space_group": "P3_121", "share_of_atoms": 0.481, "formation_energy_eV_per_atom": -3.21, "structure_is_by_analogy": true}, {"formula": "LiNbF6", "space_group": "R-3", "share_of_atoms": 0.296, "formation_energy_eV_per_atom": -3.381, "structure_is_from": "the Materials Project"}, {"formula": "LiF", "space_group": "Fm-3m", "share_of_atoms": 0.222, "formation_energy_eV_per_atom": -3.171, "structure_is_from": "the Materials Project"}], "energy_above_that_mixture_meV_per_atom": 23}, "measured": ["Measured on Li2NbOF5 (Li2ZrF6 type, P-31m): density 3.8 g/cm³ (powder)."], "notes_on_the_results": {"notes": ["DFT reaches this structure both by itself and after a learned potential has taken the relaxation's first steps. No distortion of lower symmetry was looked for, except any that an order of spins or orbitals brings, so the crystal may be unstable against one.", "The crystal's relaxation began in space group P1 with 9 atoms in the primitive cell, and ended within 0.03 Å of the higher symmetry of space group C2.", "Through its 1 O and 3 F, Li shares an edge with 1 Li, and corners with 4 Nb. Through its 1 O and 5 F, Nb shares corners with 8 Li.", "Another structure of this formula, one from the Materials Project in space group Cm, lies 17 meV per atom below the crystal. That structure has a formation energy of −3.246 eV per atom and 10.7 Å³ per atom, and is listed with 9 atoms in its primitive cell. On its own mesh of k-points, that structure's gap is 4.8 eV in r²SCAN.", "No moments survive from a start with parallel spins.", "The band gap is direct, at Γ."]}, "run_times": {"relaxation_and_ground_state": ["The learned potential PET-MAD, first guess at the structure, which DFT may not use (9 atoms): 17 s on 4 vCPUs (AMD EPYC).", "r²SCAN single point, 2 runs (9 atoms, spin-polarised): 21 s (4×4×4 k-mesh) and 21 s (64 k-points) on 4 vCPUs (Intel Xeon).", "r²SCAN relaxation, 4 runs (9 atoms): from 11 s (4×4×4 k-mesh, 9 steps) to 18 s (7×7×7 k-mesh, 2 steps) on 16 vCPUs (Intel Xeon), summing to 56 s.", "r²SCAN single point with band energies (9 atoms, 4×4×4 k-mesh, bands at 245 k-points): 8 s on 16 vCPUs (Intel Xeon).", "r²SCAN single point with band energies (9 atoms, 4×4×4 k-mesh, bands at 7 k-points): 15 s on 4 vCPUs (Intel Xeon).", "Together these used 22 vCPU-minutes."]}}